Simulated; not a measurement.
{"formula": "Y3Cr8Al28", "space_group": "C2/m", "property": "magnetic ground state among collinear orders", "method": {"name": "r²SCAN", "program": "dft", "known_error": "On metals of V to Ni other than oxides and halides in our tests, it told rightly whether a magnet has a net moment or is an antiferromagnet in 82 of 96, made strong magnets' net moments 14% too large on average, and gave moments to 13 of 22 that have no magnetic order. Its competing phases and elements may have used any of our builds. Put on one zero, their energies agreed within 0.13 meV per atom in nine of ten, but about one magnetic run in fifty ended in another state."}, "notes": ["The moments are spins alone, and a site's is that within a sphere whose radius is about 0.4 of its atom's shortest bond.", "A label such as Cr1 counts that element's sites, in the structure's order.", "r²SCAN puts the magnetic metals Cr, Fe and Co too low in energy beside many of their compounds, so one that has been made can seem unstable, most of all where that element is among its competing phases.", "Plain r²SCAN's moments in the antiferromagnetic metals that we tested were about right where the measured ones are large, but 1 to 2 μB too high where those are about 2 μB or less. Plain r²SCAN also gives moments, small or large, to many metals that have no magnetic order."], "caution": "Some of these results are doubtful; see the notes after them.", "values": {"magnetic_order": "antiferromagnetic", "kind_of_order_is_decided_in_this_method": true, "net_moment_μB_per_formula_unit": 0.0, "site_moments_μB": {"Cr1": [2.75, -2.75], "Cr2": [2.53, -2.53], "Cr3": [2.56, -2.56], "Al3": [0.06, -0.06]}, "list_of_orders": [{"order": "the ground state's order (spins opposed in all of the Cr1–Cr1 pairs at 2.60 Å, all of the Cr3–Cr3 pairs at 2.60 Å, none of the Cr1–Cr2 pairs at 4.51 Å, all of the Cr3–Cr3 pairs at 6.42 Å and none at 6.46 Å)", "energy_meV_per_magnetic_atom": -281}, {"order": "spins opposed in all of the Cr1–Cr1 pairs at 2.60 Å, all of the Cr3–Cr3 pairs at 2.60 Å, none of the Cr1–Cr2 pairs at 4.51 Å, none of the Cr3–Cr3 pairs at 6.42 Å and none at 6.46 Å", "energy_meV_per_magnetic_atom": -268}, {"order": "spins opposed in all of the Cr1–Cr1 pairs at 2.60 Å, all of the Cr3–Cr3 pairs at 2.60 Å, all of the Cr1–Cr2 pairs at 4.51 Å, all of the Cr3–Cr3 pairs at 6.42 Å and none at 6.46 Å", "energy_meV_per_magnetic_atom": -198}, {"order": "parallel spins", "energy_meV_per_magnetic_atom": 0}]}, "structure": {"cell": {"a": 5.197, "b": 12.822, "c": 19.231, "beta": 96.9}, "sites": [["Y", "2a", 0, 0, 0], ["Y", "4i", 0.3274, 0, 0.6634], ["Cr", "4e", 0.25, 0.25, 0], ["Cr", "4i", 0.3346, 0, 0.1662], ["Cr", "8j", 0.0817, 0.248, 0.6682], ["Al", "2c", 0, 0, 0.5], ["Al", "2d", 0, 0.5, 0.5], ["Al", "4i", 0.1652, 0, 0.8332], ["Al", "8j", 0.0314, 0.3869, 0.0737], ["Al", "8j", 0.0654, 0.1766, 0.1156], ["Al", "8j", 0.1052, 0.3235, 0.2178], ["Al", "8j", 0.1413, 0.1127, 0.2595], ["Al", "8j", 0.2039, 0.1118, 0.4032], ["Al", "8j", 0.2214, 0.3184, 0.4467]], "relaxed_in": "r²SCAN", "starting_structure": "a calculated one from the Materials Project"}, "ground_state": {"method": "r²SCAN", "program": "dft", "energy_above_hull_meV_per_atom": 53}, "notes_on_the_results": {"notes": ["By their coarse meshes of k-points, the list's energies can be several meV off.", "Spins are opposed in all of the Cr1–Cr1 pairs at 2.60 Å and in all of the Cr3–Cr3 pairs at 2.60 Å.", "This is the lowest state found from 75 collinear starts. The list's distances and energies, per Cr, are from rougher runs with fewer k-points, on one structure close to the final one. With the two compared states relaxed and with the full k-points, this state lies 218 meV per Cr below the state whose large Cr spins are parallel. The list leaves out further states, from −146 up."]}}